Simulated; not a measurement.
{"fragment": "CHCHCCCH", "formula": "C5H3", "face": "CoSi(100)", "about": "Part of a network of reactions for the thermal atomic layer deposition of CoSi on itself. The slab was cut from the crystal at rev-vdW-DF2's lattice (a = 4.419 Å), and is 7.5 Å thick, with its lowest 50% of atoms held and Co and Si outermost. In rev-vdW-DF2 it had the lowest surface energy, by only 1 to 3%, of 29 endings of 6 low-index faces that aren't polar, each in its smallest cell, at chemical potentials midway between those of the film's equilibria with its two neighbouring solids. In rev-vdW-DF2's tests of this slab with Cl, CO and an adatom, a finer k-mesh than the energies' moved an energy of adsorption by up to 0.008 eV (0.5%), a wider cell (where the site was the same) by 0.005 eV (0.3%), and more held layers by 0.01 eV (0.7%), where the percentages are of those energies' mean size. The clean slab has no moment in rev-vdW-DF2, but r²SCAN+rVV10 has a magnetic state that is 20 meV an atom lower, which isn't used.", "method": "Plane-wave PAW DFT. rev-vdW-DF2 made the structures and vibrations, from starts that learned potentials proposed, and r²SCAN+rVV10, optB88-vdW and RPBE are single points on those structures. optB88-vdW is close kin to rev-vdW-DF2, so their agreement shows little, and RPBE has no dispersion, so it binds large fragments too weakly. A star marks what is adsorbed. Each fragment is alone in its cell on a clean face, where a film that grows is crowded and rough. Energies are electronic, with no zero-point energy unless they say so. The slab is Co48Si48, with its lowest 48 atoms held, in a cell of 1.17 nm² by 25 Å, with a dipole correction. Its k-mesh is 2×2 shifted for structures and 3×3 for energies, which are extrapolated from a Gaussian smearing of 0.2 eV. Each energy had a search for lower electronic states. rev-vdW-DF2's also tested for a magnet, and the other methods have spin only where it found one. Free molecules and solids were relaxed in rev-vdW-DF2 too, in cells and meshes of their own, and each method has one cutoff for them and the slab. Atoms count as bonded within 1.22 times the sum of their covalent radii plus 0.1 Å, and hollows of different stacking aren't told apart. Wavenumbers are with the slab held still, so by the reduced mass the stretch of a bond to one of its atoms is too low, by up to about half where that atom is much the lighter.", "search": "The learned potential PET-MAD relaxed 112 starts, which were made by docking it at random sites. It then tried 96 changes to the lowest. Another learned potential relaxed 144 more starts. DFT relaxed 5 of the proposed structures.", "known_errors": ["Against 9 binding energies of H, O and small molecules on Ru, Rh and Ir, derived from measurements, the mean absolute error was 0.33 eV (29% of the mean size) in rev-vdW-DF2, 0.49 (43%) in r²SCAN+rVV10, 0.33 (29%) in optB88-vdW and 0.29 (25%) in RPBE. In rev-vdW-DF2, all of them were too strong. RPBE's error is mostly that of NH₃ and two alkanes, which it binds too weakly or not at all. In rev-vdW-DF2, 7 differences between them of over 0.2 eV (0.61 on average) were 25% off, and 100% had the right sign. So rev-vdW-DF2 missed our pass mark (0.2 eV and 25%, with differences under 50% off and 85% right in sign). Trends between faces are barely tested. No measured case had a halogen, a precursor or a large ligand, or was on Mo or a compound.", "A random 75 early fragments were searched again, about three times as hard and from another seed. In rev-vdW-DF2 that found a state over 0.1 eV lower (3% of a mean formation energy) in 6 of them, by at most 0.8 eV. The larger ones among them had had about 50 to 65 starts on PET-MAD, where later ones have 112."], "first_starts_that_became_something_else_on_PET-MAD": {"cyclo[C(CCH)CHCH]*": 4, "cyclo[CCCHCHCH]*": 3, "cyclo[C(CHCH)CCH]*": 1}, "formation_energy_eV": {"reaction": "5 CH4(g) → CHCHCCCH* + 8.5 H2(g)", "rev-vdW-DF2": 6.21, "r²SCAN+rVV10": 6.79, "optB88-vdW": 6.37, "RPBE": 7.86, "range": "1.65 eV, 24% of their mean size (0.58 eV without RPBE)", "signs": "agree"}, "in_rev-vdW-DF2": {"bonded": "C to 1 Co and 1 Si (×2); C to 1 Co and 2 Si; C to 2 Co and 1 Si; C to 1 Co", "bonds_to_the_slab_Å": {"C1–Si(s)": [1.93], "C1–Co(s)": [2.03], "C3–Co(s)": [1.88], "C3–Si(s)": [2.15, 2.39], "C4–Co(s)": [2.07, 2.17], "C4–Si(s)": [2.19], "C5–Co(s)": [2.08], "C7–Si(s)": [1.87], "C7–Co(s)": [2.11]}, "own_bonds_Å": {"C1–H2": 1.09, "C1–C3": 1.42, "C3–C4": 1.44, "C4–C5": 1.45, "C5–H6": 1.1, "C5–C7": 1.41, "C7–H8": 1.09}, "bader_charge_e": -2.36, "bader_charges_e": {"C1": -0.71, "H2": 0.06, "C3": -0.54, "C4": -0.4, "C5": -0.08, "H6": 0.05, "C7": -0.79, "H8": 0.05}, "work_function_eV": {"clean": 4.79, "with_it": 4.48}, "d_band_centre_of_the_bonded_atoms_when_clean_eV": -1.15, "largest_move_of_a_slab_atom_Å": 0.24, "wavenumbers_cm-1": "230 258 294 334 372 411 454 491 523 624 685 724 800 864 891 1028 1048 1125 1249 1346 1365 3029 3037 3051", "poses_and_their_eV_above_it_on_the_structures_mesh": [["C to 1 Co and 1 Si (×2); C to 1 Co and 2 Si; C to 2 Co and 1 Si; C to 1 Co", 0.0], ["C to 1 Co and 1 Si (×3); C to 2 Co and 1 Si; C to 1 Co", 0.11], ["C to 1 Co (×2); C to 1 Co and 1 Si (×2); C to 2 Co and 1 Si", 0.37], ["C to 1 Co and 1 Si (×2); C to 1 Co (×3)", 0.37], ["C to 1 Co and 1 Si (×2); C to 2 Co; C to 1 Co", 0.39]], "structure_Å": "C1 0.00 0.00 1.55; H2 0.31 0.45 2.50; C3 0.36 -1.30 1.11; C4 -0.07 -2.67 0.95; C5 -1.02 -3.25 1.87; H6 -1.32 -2.68 2.76; C7 -1.59 -4.50 1.56; H8 -2.38 -4.90 2.20; Si(s) -0.99 0.95 0.20; Co(s) 1.23 -0.10 -0.06; Si(s) -0.46 -1.52 -0.87; Si(s) 2.27 -2.19 -0.02; Co(s) 0.60 -3.70 -0.72; Co(s) -1.99 -3.09 0.04; Si(s) -0.90 -5.41 0.08"}, "run_times": ["a search for a fragment's poses with the learned potential PET-MAD (104 atoms): 850 s on 16 vCPUs (AMD EPYC).", "relaxations with a learned potential, and not DFT (104 atoms): 14 s on one shared H100.", "rev-vdW-DF2 relaxation of a slab, 6 runs (96 to 104 atoms): 26 to 207 s each on 16 vCPUs (AMD EPYC).", "rev-vdW-DF2 single point on a slab, with a search for lower electronic states, 3 runs (96 to 104 atoms): 18 to 830 s each on 16 vCPUs (AMD EPYC).", "r²SCAN+rVV10 single point on a slab, with a search for lower electronic states, 2 runs (96 to 104 atoms): 173 to 230 s each on 16 vCPUs (AMD EPYC).", "optB88-vdW single point on a slab, with a search for lower electronic states, 2 runs (96 to 104 atoms): 42 to 75 s each on 16 vCPUs (AMD EPYC).", "RPBE single point on a slab, with a search for lower electronic states, 2 runs (96 to 104 atoms): 36 to 56 s each on 16 vCPUs (AMD EPYC).", "rev-vdW-DF2 force constants of an adsorbate by finite differences in the DFT code, 2 runs (104 atoms): 543 to 703 s each on 16 vCPUs (AMD EPYC)."]}